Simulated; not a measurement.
{"formula": "Ca3Ni4Zn4", "space_group": "I-43m", "property": "relaxed structure and formation energy", "method": {"name": "r²SCAN", "program": "dft", "known_error": "On alloys and other crystals with few anions or none in our tests, it missed measured formation enthalpies by 0.05 eV per atom and volumes by 1.5% on average. Its competing phases and elements may have used any of our builds. Put on one zero, their energies agreed within 0.13 meV per atom in nine of ten, but about one magnetic run in fifty ended in another state."}, "notes": ["A learned potential took the relaxation's first steps, and DFT finished it. No distortion of lower symmetry was looked for, except any that an order of spins or orbitals brings, so the crystal may be unstable against one.", "The hull is built from a list of measured and predicted phases of these elements, in the same method. Most of those were relaxed by a learned potential and then loosely by DFT, which in a few left the potential's cell as it was.", "In our tests the cohesive energies of 22 transition metals missed by 0.4 eV per atom on average, and a compound carries its elements' errors in proportion.", "The states at the Fermi level are averaged over about 0.1 eV.", "The formation energy is relative to fcc Ca, ferromagnetic fcc Ni and hcp Zn.", "Our list of phases has no other structure of this formula, so none was compared."], "values": {"formation_energy_eV_per_atom": -0.261, "energy_above_hull_meV_per_atom": 0, "cohesive_energy_eV_per_atom": 3.06, "band_gap_eV": 0.0, "states_at_fermi_level_per_eV_per_atom": 0.74, "unenhanced_sommerfeld_coefficient_mJ_per_K2_per_mol_of_atoms": 1.74, "density_g_per_cm3": 5.2, "volume_Å3_per_atom": 17.9, "magnetic_order": "none", "dimensions_of_bonding": 3, "is_polar": false, "nearest_neighbours_Å": {"Ni–Zn": 2.33, "Ca–Zn": 3.02}, "neighbours": {"Ca": "8 Zn (4 at 3.02 and 4 at 3.44 Å), 4 Ni at 3.06 Å and 4 Ca at 3.67 Å", "Ni": "4 Zn (1 at 2.33 and 3 at 2.47 Å), 3 Ni at 2.42 Å and 3 Ca at 3.06 Å", "Zn": "4 Ni (1 at 2.33 and 3 at 2.47 Å) and 6 Ca (3 at 3.02 and 3 at 3.44 Å)"}, "shortest_distances_of_other_pairs_Å": {"Zn–Zn": 3.81}, "lowest_mixture_of_other_formulas": [{"formula": "CaNi2Zn3", "space_group": "P6/mmm", "share_of_atoms": 0.545, "formation_energy_eV_per_atom": -0.31, "structure_is_from": "the Materials Project"}, {"formula": "Ca2Ni2Zn", "space_group": "Immm", "share_of_atoms": 0.455, "formation_energy_eV_per_atom": -0.2, "structure_is_from": "OQMD"}], "energy_above_that_mixture_meV_per_atom": -1}, "structure": {"cell": {"a": 7.33}, "sites": [["Ca", "6b", 0, 0.5, 0.5], ["Ni", "8c", 0.1168, 0.1168, 0.1168], ["Zn", "8c", 0.3005, 0.3005, 0.3005]], "relaxed_in": "r²SCAN", "before_relaxation": {"source": "a calculated one from the Alexandria database", "space_group": "I-43m", "cell": {"a": 7.421}, "sites": [["Ca", "6b", 0, 0.5, 0.5], ["Ni", "8c", 0.1168, 0.1168, 0.1168], ["Zn", "8c", 0.3001, 0.3001, 0.3001]]}}, "notes_on_the_results": {"notes": ["The relaxed crystal is itself among the listed phases, one from Alexandria.", "No lower state came from starting with parallel or opposed spins."]}, "run_times": {"relaxation_and_ground_state": ["The learned potential PET-OMat, first guess at the structure, which DFT may not use (11 atoms): 8 s on 4 vCPUs (AMD EPYC).", "r²SCAN single point, 8 runs: from 9 s (11 atoms, 6×6×6 k-mesh, light settings) to 34 s (11 atoms, 6×6×6 k-mesh, spin-polarised, light settings) on 4 vCPUs (AMD EPYC), summing to 2.3 min.", "r²SCAN single point, 3 runs (22 atoms, 108 k-points, spin-polarised, light settings): 13 to 26 s each on 16 vCPUs (AMD EPYC), summing to 63 s.", "r²SCAN relaxation (11 atoms, 6×6×6 k-mesh, 4 steps): 17 s on 4 vCPUs (AMD EPYC).", "r²SCAN single point with band energies (11 atoms, 6×6×6 k-mesh, bands at 68 k-points): 24 s on 4 vCPUs (AMD EPYC).", "Together these used 29 vCPU-minutes."]}}